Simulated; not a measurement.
{"formula": "Cs2ZrO3", "space_group": "Cmcm", "property": "band gap", "method": {"name": "HSE06, without phonons or spin–orbit coupling, but for the values that name the coupling", "program": "dft"}, "notes": ["Coordinates of k are in the reciprocal axes of the conventional cell."], "values": {"band_gap_eV": 5.4, "gap_type": "direct", "valence_top_at": "zone-boundary point k = (1, 0, 0)", "conduction_bottom_at": "zone-boundary point k = (1, 0, 0)", "least_direct_gap_eV": 5.4, "band_gap_with_spin_orbit_eV": 5.39}, "structure": {"cell": {"a": 11.35, "b": 7.73, "c": 5.954}, "sites": [["Cs", "8g", 0.1632, 0.1459, 0.25], ["Zr", "4c", 0, 0.5833, 0.25], ["O", "4c", 0, 0.8313, 0.25], ["O", "8e", 0.3824, 0, 0]], "relaxed_in": "r²SCAN", "starting_structure": "a calculated one from the Materials Project"}, "ground_state": {"method": "r²SCAN", "program": "dft", "energy_above_hull_meV_per_atom": 0, "band_gap_eV": 4.44, "magnetic_order": "none"}, "notes_on_the_results": {"notes": ["The gap with spin–orbit coupling is HSE06's, less the 0.01 eV that the coupling takes from the gap in r²SCAN on this structure."], "on_the_method": {"known_error": "In our tests on crystals other than halides to which it gave 4 to 6 eV, HSE06 missed 14 measured band gaps by 0.4 eV on average, nearly always too narrow, and 28 edges of absorption by as much, either way."}}, "run_times": {"this_property": ["HSE06 single point with band energies (12 atoms, 36 k-points, bands at 6 k-points): 19 s on 16 vCPUs (AMD EPYC).", "r²SCAN+SOC single point with band energies (12 atoms, 36 k-points, with a search for the band edges over many further k-points): 14 s on 16 vCPUs (AMD EPYC).", "Together these used 8.8 vCPU-minutes.", "Of these, the runs added for a study of the band edges with spin–orbit coupling (methods run: r²SCAN+SOC) used 3.7 vCPU-minutes.", "A calculation may also rest on runs that weren't added for it."]}}